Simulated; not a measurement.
{"film": "amorphous Ga₂O₃", "defect": "one F in place of an O", "series": "F atoms in place of O in amorphous Ga₂O₃, from site to site", "method": "Plane-wave PAW DFT in our DFT code, at the one k-point (¼, ¼, ¼) and at the film's own fixed lattice. r²SCAN found the structures, with the middle of a smooth cutoff at 330 eV in the searches and then at 540 eV. HSE06, DD-PBE0 and HISS are single points at those structures, at 510 eV. DD-PBE0 has 1/ε∞ = 0.307 of exact exchange, by the film's calculated ε∞, and HISS is a double range-separated hybrid. An even number of electrons was relaxed without spin, and then tested for a lower magnetic state in r²SCAN, but not in the hybrids. \"HSE06, relaxed\" is no single point, but has each structure converged again in HSE06. At each charge DFT relaxed starting structures about the site. Where a first round of those gave a form of the wanted sort, with an even number of electrons, a learned potential proposed more. The lowest form of that sort was taken, which needn't be the lowest in the cell. Where hops were searched, it then settled, step by step, into any lower minimum that it reaches with its charge kept, either over less than 0.2 eV or, if that minimum is no hop away, by a way no higher than its lowest hop. The film wasn't annealed about it. At +1 it's the ion F⁻ at the chosen O's site, or within 2.5 Å of it. At −1, r²SCAN searched for a form that traps two further electrons on metals, of which one lies within 4.2 Å of that site or of the ion. Where there is none, or the level (+1/−1) lies over the conduction edge, it's a shallow donor as far as this search shows, and any such trap is at most metastable. Its starts had the ion at or beside its site, so that form and level are for an ion that has had no time to diffuse away. Parting into a neutral vacancy and a distant ion is often lower, and is estimated apart, where both were calculated. That adds the vacancy's formation energy to that of the added ion that is its cell's lowest in r²SCAN, with no interaction or barrier. Charge 0 wasn't searched, since all three traps of one electron that we tested gave it to the band in a larger cell. A formation energy has the Fermi level at the same method's conduction edge, counts F from ½F₂ and O from ½O₂ at rest, and has Kumagai and Oba's correction for a charge's images. A level (q/q′) is the Fermi level at which those charges' lowest forms tie. Unless they say otherwise, levels are counted from the same method's conduction edge in the perfect cell, with its atoms at rest, so a positive one is in the band. The valence edge is that cell's highest filled level, and a level under it means that the holes would rather be in the band. Two charges' forms may lie at different places, and what is calculated from both then includes the energy of that move. The edges are from a 2×2×2 mesh through Γ. Electrons that spread over more than a quarter of the atoms are the band's, and give no value. Atoms' charges and spins, lengths and harmonic wavenumbers are r²SCAN's, the last with all but the defect's own atoms held. A free energy adds the ideal gases, those atoms' modes and an O₂'s spin states, less the chosen O's three modes for each O of the film that those atoms include or replace, and no other change in the film's vibrations or edges. To see whether the glass itself had relaxed, each of r²SCAN's forms was undone and relaxed, which can miss a gain. A form one hop away wasn't, and may include one. It's the end of a hop that was recorded, and others may end lower. In, Ga and Zn count as bonded to O, F or N within 2.65, 2.35 and 2.5 Å, and to Cl within 0.35 more. Two anions are bonded within 2.1 Å, or 2.3 with Cl. A metal's count of O leaves out an added O₂. Its bond to O is broken or made if it passes that length by 0.15 Å on both sides. Coordinates are in Å from the middle of the defect's anions, or from the O that has most of a lone hole, as are a form's distances to the chosen site and to other forms. The film's change leaves out any atom that is added or taken out, with its bonds.", "film's_making": "The film is modelled by 8 cubic, periodic and stoichiometric cells of 180 atoms, with no surface and no hydrogen of their own. A learned potential cooled each from a melt, at 10 K/ps from 1,900 to 700 K, at no pressure. r²SCAN relaxed the cells to zero pressure, though a cube keeps a shear stress of about 1 GPa, and aged them: it put a vacancy (neutral, and +2) or a proton at each O, or a hydride beside each metal atom, relaxed, undid that and relaxed again, and kept any form that was over 0.04 eV lower with no O–O or metal–metal bond. A wider search can still find lower ones. A sputtered or ALD film isn't made so, and its structure may differ.", "known_errors": "At 30 sites of ten such defects in three compositions, r²SCAN's search was repeated with up to twice the starts and other random shakes. Of their 55 forms, 51 kept their energy within 0.05 eV. The other four differed by 0.3 to 0.5 eV (20 to 35% of r²SCAN's mean gap), two each way, so a search can miss a lower form. The two that fell were among the five traps beside F or Cl, so the level (+1/−1) may well be too high, there by 0.15 eV. In cells four times as large, relaxed again in r²SCAN at the lower cutoff and with no new search, 55 formation energies moved by 0.13 eV, and 39 levels by 0.12 (root mean squares; both about 9% of that gap). Those of charged added O, of two holes and of two trapped electrons moved by up to 0.5. At the same structures, 16 r²SCAN levels differed in VASP by 0.04 eV, and 47 formation energies by 0.08 (root mean squares; 3 and 6% of that gap). From each method's conduction edge, 27 two-electron levels of added O, and of N, F or Cl in an O's place, lay on average 0.60 eV higher in r²SCAN than in the RPA with G₀W₀'s edge, and 0.42 higher in HSE06 (20 and 14% of G₀W₀'s gap). DD-PBE0's and HISS's differed from the RPA's by 2 and 4% of it (root mean squares).", "lab_check": "No energy or level of this defect in an amorphous film was compared with a measurement, so those and their trends with composition are unchecked. In crystals, the enthalpies of making ZnF₂ and GaF₃ from their metals' oxides and F₂, with O₂ given off, were compared with measured ones, at 298 K and with r²SCAN's harmonic modes. HSE06's were 2.5% off (0.05 eV for each F; a root mean square), within our bar of 0.2 eV, r²SCAN's and DD-PBE0's 3%, and HISS's 6%. In crystalline In₂O₃ and ZnO, r²SCAN's search found no form that traps further electrons. That agrees with measured films of In₂O₃ and (Mg,Zn)O, in which F is a shallow donor, though most of their F gives no carrier. HSE06's gap of amorphous InGaZnO₄ is 21% under measured ones, and DD-PBE0's and HISS's are 8 to 9% over.", "cell": {"atoms": "Ga72 O108", "side_Å": 12.74, "film's_density_g/cm³": 5.26}, "site": "cell 3, site 104 (Ga3), an O that was chosen at random, apart from its cell's others", "that_O_in_the_perfect_film": {"its_metals_(and_how_many_O_each_has)": "Ga at 1.81 Å (5 O), Ga at 1.87 Å (5 O), Ga at 1.92 Å (5 O)", "Bader_charge_e": -1.32, "electron's_potential_energy_over_the_mean_at_O_eV": -0.03, "atoms_within_3.5_Å_of_it_xyz": "O 0.00 0.00 0.00; Ga -0.40 -1.18 -1.32; Ga 1.57 -0.63 0.78; Ga -0.98 1.34 0.96; O 0.67 0.11 2.40; O 1.43 -1.98 -0.67; O 0.59 2.52 0.52; O -1.97 -0.17 1.84; O -2.01 -0.34 -2.01; Ga -0.67 -1.28 2.49; O -2.21 1.84 -0.37; O 0.10 1.47 -2.66; Ga 0.52 2.73 -1.37; O 3.09 0.30 0.32; O 0.58 -1.09 -2.96; O -0.45 -2.88 1.54; O -1.30 -2.81 -1.23"}, "cell's_gap_eV": {"r²SCAN": 2.41, "HSE06": 3.58, "DD-PBE0": 4.88, "HISS": 4.64, "HSE06, relaxed": 3.61}, "calculated_static_permittivity_in_the_correction": 11.1, "charges": [{"charge": "+1", "starting_structures": "26", "it_is": "a fluoride ion", "its_anions": [{"atom": "F", "its_metals_(and_how_many_O_each_has)": "Ga at 1.90 Å (4 O), Ga at 2.06 Å (4 O), Ga at 2.09 Å (4 O)", "Bader_charge_e": -0.79}], "from_the_chosen_site_Å": 0.13, "film's_change": {"furthest_move": "Ga by 0.18 Å"}, "atoms_within_3.5_Å_xyz": "F 0.00 0.00 0.00; Ga -0.38 -1.36 -1.27; Ga 1.66 -0.76 0.96; Ga -1.02 1.39 1.17; O 1.36 -1.97 -0.50; O 0.67 0.02 2.40; O 0.58 2.39 0.63; O -1.91 -0.21 1.90; O -1.93 -0.41 -1.86; O -2.18 1.78 -0.23; O 0.13 1.38 -2.54; Ga 0.54 2.65 -1.27; Ga -0.69 -1.39 2.61; O 3.09 0.23 0.42; O 0.59 -1.17 -2.87; O -1.30 -2.94 -1.12; O -0.43 -2.96 1.64; Ga -3.35 0.28 -0.72", "its_own_atoms'_wavenumbers_cm⁻¹": [486, 359, 204], "formation_energy_eV": {"r²SCAN": 0.19, "HSE06": 0.51, "DD-PBE0": 1.04, "HISS": 0.96, "HSE06, relaxed": 0.53}, "of_which_the_images'_correction_in_r²SCAN_eV": 0.14, "to_add_for_a_free_energy_eV": {"against": "1 bar of F₂ and 0.2 bar of O₂", "100 °C": -0.06, "250 °C": -0.09, "400 °C": -0.11}}, {"charge": "−1", "starting_structures": "51, of which 21 shared their charge with a band, or had no bond to hold it", "it_is": "a fluoride ion, with two electrons trapped near it", "its_anions": [{"atom": "F", "its_metals_(and_how_many_O_each_has)": "Ga at 1.92 Å (4 O), Ga at 2.11 Å (4 O)", "Bader_charge_e": -0.81}], "trapped_electrons": {"of_the_highest_filled_level": "Ga with 3 O has 24% (and gains 0.70 e), Ga with 4 O has 16% (and gains 0.39 e)", "closest_of_those_metals": "Ga–Ga at 2.39 Å, against 2.89 in the perfect film"}, "from_the_chosen_site_Å": 0.5, "film's_change": {"furthest_move": "O by 1.04 Å", "move_over_0.5_Å": "5 O and 2 Ga", "bonds_broken": "5 Ga–O", "bonds_made": "3 Ga–O"}, "atoms_within_3.5_Å_xyz": "F 0.00 0.00 0.00; Ga -0.48 -1.57 -0.99; Ga 1.20 -1.02 1.40; Ga -0.94 1.39 1.69; O 1.15 -2.27 -0.29; O -2.13 -0.67 -1.46; O -0.16 1.19 -2.39; Ga 0.20 2.45 -1.05; O 0.31 2.52 0.87; O -2.20 1.53 0.29; O 0.37 0.48 2.63; O 2.69 -0.02 0.72; Ga -2.97 -0.23 0.19; O 0.35 -1.43 -2.66; O -2.24 -0.70 1.97; Ga 2.93 0.76 -0.96; Ga -0.74 -1.90 2.51; O 2.00 2.35 -1.32", "its_own_atoms'_wavenumbers_cm⁻¹": [406, 331, 202], "trapped_electrons'_Kohn–Sham_level_from_the_conduction_edge_eV": {"r²SCAN": -0.72, "HSE06": -1.4, "DD-PBE0": -2.51, "HISS": -1.99, "HSE06, relaxed": -1.46}, "formation_energy_eV": {"r²SCAN": 0.54, "HSE06": 0.3, "DD-PBE0": -0.22, "HISS": 0.0, "HSE06, relaxed": 0.28}, "of_which_the_images'_correction_in_r²SCAN_eV": 0.08, "to_add_for_a_free_energy_eV": {"against": "1 bar of F₂ and 0.2 bar of O₂"}}], "between_the_charges'_forms_in_r²SCAN_Å": {"+1 and −1": 0.4}, "levels_from_the_conduction_edge_eV": {"(+1/−1)": {"r²SCAN": 0.17, "HSE06": -0.1, "DD-PBE0": -0.63, "HISS": -0.48, "HSE06, relaxed": -0.12}}, "stablest_of_these_charges_at_the_conduction_edge,_before_any_hop": {"r²SCAN": "+1", "HSE06": "−1", "DD-PBE0": "−1", "HISS": "−1", "HSE06, relaxed": "−1"}, "those_methods_agree_on_it": false, "formation_energy_of_this_site's_bare_vacancy,_before_any_settling_elsewhere,_by_charge_eV": {"+2": {"r²SCAN": 4.94, "HSE06": 5.23, "DD-PBE0": 6.4, "HISS": 6.32, "HSE06, relaxed": 5.28}, "0": {"r²SCAN": 4.23, "HSE06": 4.09, "DD-PBE0": 4.24, "HISS": 4.61, "HSE06, relaxed": 4.09}}, "energy_of_filling_it_from_½F₂,_with_electrons_at_the_conduction_edge_eV": {"from charge 0 to +1": {"r²SCAN": -4.04, "HSE06": -3.58, "DD-PBE0": -3.2, "HISS": -3.65, "HSE06, relaxed": -3.56}, "from charge +2 to +1": {"r²SCAN": -4.75, "HSE06": -4.73, "DD-PBE0": -5.36, "HISS": -5.36, "HSE06, relaxed": -4.75}}, "if_it_parts_into_that_vacancy_and_a_distant_ion": {"added_ions_compared_in_this_cell": 2, "formation_energy_of_the_lowest_at_−1_eV": {"r²SCAN": -3.77, "HSE06": -3.73, "DD-PBE0": -4.33, "HISS": -4.32, "HSE06, relaxed": -3.75}, "its_sum_with_the_neutral_vacancy's_eV": {"r²SCAN": 0.46, "HSE06": 0.35, "DD-PBE0": -0.08, "HISS": 0.29, "HSE06, relaxed": 0.34}, "that_sum_over_the_searched_form_at_−1_eV": {"r²SCAN": -0.09, "HSE06": 0.05, "DD-PBE0": 0.14, "HISS": 0.28, "HSE06, relaxed": 0.06}, "level_(+1/−1)_with_that_sum,_from_the_conduction_edge_eV": {"r²SCAN": 0.13, "HSE06": -0.08, "DD-PBE0": -0.56, "HISS": -0.33, "HSE06, relaxed": -0.09}}, "notes": ["At charge −1, the film doesn't go back once the defect is undone, but in r²SCAN stays 0.38 eV over where it began.", "In r²SCAN it's a shallow donor here, unless the ion can leave its site behind, and this form at −1 is at most metastable."], "note_on_the_runs": "A run of rough relaxations has up to four, with the time of all and the steps of the longest.", "run_times": ["rough r²SCAN relaxations of a search, in our DFT code, 31 runs (180 atoms): 108 to 2,937 s each on 4 vCPUs (AMD EPYC, Intel Xeon).", "relaxations with a learned potential, and not DFT (180 atoms): 8 s on one shared H100.", "r²SCAN relaxation and single point, in our DFT code, 4 runs (180 atoms): 172 to 275 s each on 8 vCPUs (AMD EPYC).", "single points in HSE06, DD-PBE0, HISS, with the search for lower states, in our DFT code, 2 runs (180 atoms): 53 to 69 s each on one H100.", "HSE06 relaxation and single point, in our DFT code, 2 runs (180 atoms): 26 to 32 s each on one H100.", "r²SCAN force constants by finite differences, in our DFT code, 3 runs (180 atoms): 187 to 237 s each on 8 vCPUs (AMD EPYC).", "the molecule F₂ in each method, with its modes, in our DFT code (2 atoms): 117 s on 8 vCPUs (AMD EPYC).", "the molecule O₂ in each method, in our DFT code (2 atoms): 46 s on one H200.", "rough r²SCAN relaxations of a search, in our DFT code (180 atoms): 42 s on 8 vCPUs (AMD EPYC).", "single points in HSE06, DD-PBE0, HISS, with the search for lower states, in our DFT code (180 atoms): 44 s on one H200.", "HSE06 relaxation and single point, in our DFT code (180 atoms): 22 s on one H200.", "single points in r²SCAN, HSE06, DD-PBE0, HISS, with the search for lower states, in our DFT code (180 atoms): 117 s on one H200.", "single points in HSE06, with the search for lower states, in our DFT code (180 atoms): 40 s on one H200."]}